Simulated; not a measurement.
{"formula": "BaLa2Ni", "space_group": "R3m", "property": "orbital make-up of the electronic states", "method": {"name": "r²SCAN, with Löwdin's projections of the states", "program": "our DFT code", "known_error": "In our tests on 61 crystals, our DFT code and VASP agreed within 0.05 eV on a centre and 1 point on a share nine times in ten, but another choice of orbitals often changes a share by 10 to 60% of itself, and typically moves a centre by 0.1 eV, or by 0.3 for an early metal's d and 0.7 for a metal's p."}, "notes": ["Our DFT code projects the states on free atoms' orbitals, made orthogonal by Löwdin's method, and our own script averages over energy, so counts and shares are approximate.", "A shell's centre is the mean energy of the middle 80% of its filled states, over all its element's atoms, and its marks are the means around their 10% and 90% points. Its count includes its share of the bonds, so a formally empty shell has one too.", "Energies are from the Fermi level, and states are counted down to −12 eV, or −17 for Ba 5p and La 5d. A shell may have gaps between its marks, so its centre is a mean and needn't be a level. Weight in a distant band can pull a mark far out, and the centre too.", "Densities of states are of both spins, and are converged to about 5%, except beside narrow peaks and in dips. Those at the Fermi level are averaged over about 0.1 eV, so beside a steep edge they take in its tail.", "The rest of the states lies in shells that aren't named, such as most elements' outer s, or in no orbital, as between the atoms. Most metals' empty p shells aren't projected on, so their neighbours' counts and shares take in part of that weight.", "The empty d shell of Ba is projected on for the shares, and not for the counts.", "The d shells of Ba and La are wide enough to take in part of the neighbours' states, so their weight in the filled states and at the Fermi level can be too high.", "The f shell of La is empty in the free atom, so its count is mixed in from other states, and its weight in the filled states and at the Fermi level depends much on the projection.", "These states are calculated without spin–orbit coupling, which would split Ba 5p."], "caution": "The crystal's structure or ground state is in some doubt; see the notes after the results.", "structure": {"cell": {"a": 4.237, "c": 29.921}, "sites": [["Ba", "3a", 0, 0, 0], ["La", "3a", 0, 0, 0.2177], ["La", "3a", 0, 0, 0.4532], ["Ni", "3a", 0, 0, 0.8364]], "relaxed_in": "r²SCAN", "starting_structure": "a calculated one from the Alexandria database"}, "values": {"filled_shells": {"Ba 5p": {"electrons_per_atom": 6.0, "centre_eV": -14.46, "lower_mark_eV": -14.7, "upper_mark_eV": -14.3}, "La 5d": {"electrons_per_atom": 2.3, "centre_eV": -1.58, "lower_mark_eV": -2.9, "upper_mark_eV": -0.2}, "La 4f": {"electrons_per_atom": 0.1, "centre_eV": -1.66, "lower_mark_eV": -2.8, "upper_mark_eV": -0.2}, "Ni 3d": {"electrons_per_atom": 8.8, "centre_eV": -2.44, "lower_mark_eV": -2.8, "upper_mark_eV": -2.2}}, "states_at_the_fermi_level_per_eV_per_atom": 0.91, "mean_states_per_eV_per_atom_in_ranges_from_the_fermi_level": {"−1.5 to 0 eV": 0.79, "−0.3 to 0 eV": 0.93, "0 to 0.3 eV": 1.49, "0 to 1.5 eV": 1.77}, "shares_at_the_fermi_level_percent": {"La 5d": 54, "Ba 5d": 28, "La 4f": 4, "Ni 3d": 3, "the rest": 11}, "states_at_the_fermi_level_per_eV_per_atom_of_its_element": {"Ba 5d": 1.0, "La 5d": 0.98, "La 4f": 0.081, "Ni 3d": 0.13}}, "ground_state": {"method": "r²SCAN", "program": "our DFT code", "energy_above_hull_meV_per_atom": 79, "magnetic_order": "ferromagnetic", "kind_of_order_is_decided_in_this_method": false}, "notes_on_the_results": {"notes": ["Within 1.5 eV of the Fermi level the density of states, per eV and atom and averaged over about 0.1 eV, is highest (2.29) at +0.50 eV. Within 1.5 eV of the Fermi level it is lowest (0.58) at −1.25 eV.", "The remaining notes are on the crystal's structure and ground state.", "The magnetic order is undecided, since a rougher run with opposed spins, which are slight within the atomic spheres, ended near or below parallel spins and wasn't followed up. DFT often gives a metal weak moments that the real one lacks, so this one's may not be real."]}, "run_times": {"this_property": ["Our DFT code, r²SCAN single point with density of states, 8 runs (4 atoms, 18×18×18 k-mesh for the density of states, spin-polarised): from 2.8 min (10×10×10 k-mesh) to 14 min (15×15×15 k-mesh) on 16 vCPUs, summing to 50 min.", "Of these, the runs added for the analysis of the shells (methods run: r²SCAN) used 7.5 vCPU-hours.", "Of these, the runs added for the analysis of the Fermi level (methods run: r²SCAN) used 5.7 vCPU-hours.", "A calculation may also rest on runs that weren't added for it."]}}